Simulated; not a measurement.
{"formula": "AgAl2O2(PO4)", "space_group": "C2/c", "property": "relaxed structure and formation energy", "method": {"name": "r²SCAN", "program": "dft", "known_error": "On oxides and halides in our tests, it missed measured formation enthalpies by 0.07 eV per atom and volumes by 1% on average. Its competing phases and elements may have used any of our builds. Put on one zero, their energies agreed within 0.13 meV per atom in nine of ten, but about one magnetic run in fifty ended in another state."}, "notes": ["A learned potential took the relaxation's first steps, and DFT finished it. No distortion of lower symmetry was looked for, except any that an order of spins or orbitals brings, so the crystal may be unstable against one.", "The hull is built from a list of measured and predicted phases of these elements, in the same method. Most of those were relaxed by a learned potential and then loosely by DFT, which in a few left the potential's cell as it was.", "In our tests the cohesive energies of 22 transition metals missed by 0.4 eV per atom on average, and a compound carries its elements' errors in proportion.", "A label such as O1 counts that element's sites, in the structure's order.", "The formation energy is relative to fcc Ag, fcc Al, black P (measured enthalpies usually start from red P or else from white P, which lies higher) and O₂ molecules.", "Our list of phases has no other structure of this formula, so none was compared.", "r²SCAN puts Cu's and Ag's filled d levels too high, so such a compound's gap is typically 0.8 to 1.5 eV too narrow, and can close."], "structure": {"cell": {"a": 8.446, "b": 10.859, "c": 5.694, "beta": 113.92}, "sites": [["Ag", "4e", 0, 0.1016, 0.25], ["Al", "8f", 0.1278, 0.4224, 0.1531], ["P", "4e", 0, 0.8032, 0.25], ["O", "8f", 0.0831, 0.2733, 0.9942], ["O", "8f", 0.1242, 0.4486, 0.4607], ["O", "8f", 0.1344, 0.1106, 0.7147]], "relaxed_in": "r²SCAN", "before_relaxation": {"source": "a calculated one from the Alexandria database", "space_group": "C2/c", "cell": {"a": 8.523, "b": 11.051, "c": 5.738, "beta": 113.71}, "sites": [["Ag", "4e", 0, 0.0997, 0.25], ["Al", "8f", 0.1276, 0.4225, 0.1515], ["P", "4e", 0, 0.8014, 0.25], ["O", "8f", 0.0814, 0.2744, 0.9938], ["O", "8f", 0.1246, 0.4499, 0.4592], ["O", "8f", 0.1348, 0.1129, 0.7157]]}}, "values": {"formation_energy_eV_per_atom": -2.511, "energy_above_hull_meV_per_atom": 78, "cohesive_energy_eV_per_atom": 5.56, "band_gap_eV": 3.29, "gap_is_direct": false, "least_direct_gap_eV": 3.46, "density_g_per_cm3": 4.02, "volume_Å3_per_atom": 11.93, "magnetic_order": "none", "dimensions_of_bonding": 3, "is_polar": false, "nearest_neighbours_Å": {"P–O": 1.52, "Al–O": 1.77, "Ag–O": 2.42}, "neighbours": {"Ag": "8 O (6 at 2.42 to 2.63 and 2 at 2.97 Å)", "Al": "5 O at 1.77 to 1.98 Å [AlO₅ trigonal bipyramid]", "P": "4 O (2 at 1.52 and 2 at 1.55 Å)", "O1": "1 P at 1.52 Å, 1 Al at 1.82 Å (P–O–Al 150°) and 1 Ag at 2.63 Å", "O2": "3 Al (1 at 1.77, 1 at 1.79 and 1 at 1.98 Å) and 1 Ag at 2.97 Å", "O3": "1 P at 1.55 Å, 1 Al at 1.87 Å (P–O–Al 142°) and 2 Ag at 2.42 and 2.61 Å"}, "shortest_distances_of_other_pairs_Å": {"Al–Al": 2.74, "Ag–P": 3.03, "Ag–Al": 3.55, "Ag–Ag": 3.6}, "lowest_mixture_of_other_formulas": [{"formula": "AlPO4", "space_group": "P3_221", "share_of_atoms": 0.6, "formation_energy_eV_per_atom": -2.86, "structure_is_from": "the Materials Project"}, {"formula": "AgAlO2", "space_group": "P6_3/mmc", "share_of_atoms": 0.4, "formation_energy_eV_per_atom": -2.182, "structure_is_from": "the Materials Project"}], "energy_above_that_mixture_meV_per_atom": 78}, "notes_on_the_results": {"notes": ["Through its 8 O, Ag shares edges with 2 Ag, 4 Al and 3 P, and corners with 4 Al. Through its 5 O, Al shares edges with 2 Ag and 2 Al, and corners with 2 Ag, 2 Al (Al–O–Al 137°) and 2 P. Through its 4 O, P shares edges with 3 Ag, and corners with 4 Al.", "No moments survive from a start with parallel spins.", "The band gap is indirect, from the zone-boundary point k = (0, 1, 0) to Γ. The least direct gap lies at Γ. Here k is in the reciprocal axes of the conventional cell."]}, "run_times": {"relaxation_and_ground_state": ["The learned potential PET-MAD, first guess at the structure, which DFT may not use (20 atoms): 15 s on 4 vCPUs (AMD EPYC).", "r²SCAN single point (20 atoms, 36 k-points, spin-polarised): 17 s on 4 vCPUs (AMD EPYC).", "r²SCAN single point (20 atoms, 175 k-points): 8 s on 16 vCPUs (AMD EPYC).", "r²SCAN relaxation (20 atoms, 36 k-points, 6 steps): 9 s on 16 vCPUs (AMD EPYC).", "r²SCAN single point with band energies (20 atoms, 36 k-points, bands at 93 k-points): 12 s on 16 vCPUs (AMD EPYC).", "r²SCAN single point with band energies (20 atoms, 36 k-points, bands at 10 k-points): 14 s on 4 vCPUs (AMD EPYC).", "Together these used 11 vCPU-minutes."]}}